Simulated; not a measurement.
{"formula": "SrCu2Al3", "space_group": "Cmcm", "property": "electric field gradients and quadrupole couplings", "method": {"name": "r²SCAN", "program": "dft", "known_error": "In our tests on 74 crystals, 83 quadrupole couplings of various elements lay typically 10% from the measured ones, and within 25% four times in five, though small ones can be far off."}, "notes": ["The gradients are for atoms at rest. Vzz is the tensor's principal value of largest size. A coupling is the size of eQVzz/h, for the isotope's tabulated quadrupole moment Q (Stone, IAEA, INDC(NDS)-0833, 2021). A site's number counts its element's sites in the structure's order."], "caution": "Some of these results are doubtful; see the notes after them.", "values": {"sites": {"Sr": {"Vzz_1e21_V_per_m2": -3.1, "asymmetry": 0.73, "isotope": "87Sr", "quadrupole_coupling_size_MHz": 22.9, "highest_NQR_line_MHz": 3.64}, "Cu": {"Vzz_1e21_V_per_m2": -1.89, "asymmetry": 0.47, "Vzz_axis": "towards a neighbouring Cu", "isotope": "63Cu", "quadrupole_coupling_size_MHz": 10.1, "highest_NQR_line_MHz": 5.22}, "Al1": {"Vzz_1e21_V_per_m2": -1.35, "asymmetry": 0.88, "isotope": "27Al", "quadrupole_coupling_size_MHz": 4.77, "highest_NQR_line_MHz": 1.29}, "Al2": {"Vzz_1e21_V_per_m2": 2.3, "asymmetry": 0.83, "isotope": "27Al", "quadrupole_coupling_size_MHz": 8.16, "highest_NQR_line_MHz": 2.22}}}, "structure": {"cell": {"a": 10.52, "b": 8.108, "c": 5.146}, "sites": [["Sr", "4c", 0, 0.1599, 0.25], ["Cu", "8e", 0.2983, 0, 0], ["Al", "4c", 0, 0.5696, 0.25], ["Al", "8g", 0.1978, 0.7732, 0.25]], "relaxed_in": "r²SCAN", "starting_structure": "a calculated one from the Open Quantum Materials Database"}, "ground_state": {"method": "r²SCAN", "program": "dft", "energy_above_hull_meV_per_atom": 0, "magnetic_order": "none"}, "notes_on_the_results": {"notes": ["By Löwdin's projections, Cu's d orbitals hold 9.71 electrons, and dxy + dx²−y² − (dxz + dyz)/2 − dz² is −0.01, with z along the axis of Vzz. These counts move charge from anions to cations, so they compare only between sites with like neighbours, and to about 0.03 electron. A positive imbalance makes Vzz more positive, but uneven p orbitals, which aren't counted, often outweigh it.", "At Sr, Al1 and Al2, a coarser mesh of k-points may change the gradient by up to a quarter, or by 0.04 × 10²¹ V/m² where it is small.", "Where the asymmetry is near 1, Vzz's sign and axis say little."]}, "run_times": {"this_property": ["r²SCAN single point with electric field gradients, 2 runs (12 atoms): 7 s (448 k-points) and 10 s (864 k-points) on 16 vCPUs (AMD EPYC).", "r²SCAN single point (12 atoms, 448 k-points): 10 s on 16 vCPUs (AMD EPYC).", "Together these used 7.2 vCPU-minutes."]}}